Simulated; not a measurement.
{"title": "On bare α-Fe₂O₃(01-12), one Fe atom takes 3 OCH₃", "sort": "removal by an acid", "process": "A model of a step in thermal atomic layer etching. Materials and reagents are varied systematically, so this pair needn't be a known or workable etch.", "surface": "bare α-Fe₂O₃(01-12). The reacting atom is one of the top Fe atoms, chosen for its low coordination. It starts with 5 O as neighbours.", "notation": "Each energy is that of its equation's right side less the left, so it's negative where energy is released. What isn't in square brackets is a gas.", "series": [{"series": "On oxides, a metal atom takes 3 OCH₃", "what_changes": "the surface", "here": "bare α-Fe₂O₃(01-12)"}, {"series": "On bare α-Fe₂O₃(01-12), one Fe atom takes 3 of an anionic ligand", "what_changes": "the ligand", "here": "OCH₃"}, {"series": "On bare α-Fe₂O₃(01-12), one Fe atom takes one OCH₃ after another", "what_changes": "their number", "here": 3}, {"series": "On oxides, a metal atom takes as many OCH₃ as its valence", "what_changes": "the surface", "here": "bare α-Fe₂O₃(01-12)"}], "method": {"slab": "The slab was cut from the crystal, at r²SCAN+rVV10's lattice, as a stoichiometric and nonpolar one whose ending the learned potential PET-MAD chose. Both its sides were relaxed in r²SCAN+rVV10 before its lowest atoms were held. Its ions start in high spin, in an antiferromagnetic order. The searches for lower electronic states keep that order, and no Hubbard U is used. For this record DFT relaxed all but the 50 held atoms of the slab's 150 (Fe₆₀O₉₀), in a periodic cell of 11.36 by 11.91 Å at 86° (1.35 nm²) that is 30 Å high.", "dft": "Plane-wave PAW DFT in our DFT code, with a cutoff of 570 eV (around which the plane waves fade out), the Γ point alone, Gaussian smearing of 0.02 eV and a dipole correction. Each gas is one molecule in a box, at the same cutoff. Structures were converged on r²SCAN+rVV10's own forces, to 0.03 eV/Å unless a doubt says otherwise, by our optimiser, in which a learned potential only chooses the next point. Each energy is then a single point with a search for lower electronic states, magnetic ones included. The values in HSE06-D3(BJ), rev-vdW-DF2, RPBE and ωB97M-V are such single points on r²SCAN+rVV10's structures, and not those methods' own minima or saddles. RPBE has no dispersion term, so can put a state that dispersion binds, as it does a large adsorbed molecule, far too high.", "search": "Each changed surface was searched with the potential PET-MAD-S 1.6, learned from r²SCAN without spin, with D3(BJ) added, in 432 to 480 relaxations from random starts, short hot dynamics, ligands placed anew, hops of anions and hops of protons. That potential was shown Ga in place of Fe. The lowest forms were then annealed and ranked again by a second learned potential, for further starts. Only forms in which every ligand is whole and bonded to the reacting atom, and no other metal atom has moved by over 1.6 Å, were counted. Those counts include a deeper search, from new starts and with more moves of anions, for the surface with 2 OCH₃ on its Fe atom and 2 H on its O atoms, the surface with 3 OCH₃ on its Fe atom and 3 H on its O atoms and the surface without its Fe atom and with 3 H in its place. The vacancy was also searched without the limit on moves, which gained 0.1 eV at most. More starts were then made from these states' forms and their relatives' (with other ligands, or more or fewer, on this slab or a like one), and most were first relaxed and ranked with a second learned potential. Such a start led DFT to the given form of [the surface with 2 OCH₃ on its Fe atom and 2 H on its O atoms]. This record's counts and times leave out that ranking, and the starts that weren't kept. Molecules' shapes and spins were searched with the learned potential OrbMol-v2. DFT relaxed the lowest one or few of each, and its own lowest is given. A lower form may exist.", "crystal": "The bulk crystal is Fe₂O₃ in the space group R-3c, relaxed in r²SCAN+rVV10, with a 5×5×5 mesh of k-points. It starts as an antiferromagnet, and its largest moment in μB ends at 4.1 in HSE06-D3(BJ), 3.5 in RPBE, 3.5 in rev-vdW-DF2, 3.9 in r²SCAN+rVV10 and 4.2 in ωB97M-V."}, "known_errors": ["This sort missed our check against whether acetylacetone etches oxide powders continuously, a little or not at all, which tests only an order. Over 9 cases, the energy of an atom's whole removal from one flat face in r²SCAN+rVV10 put 7 of 20 like pairs (35%) in the measured order, where the mark was 75% and chance gives 50%. So these energies alone don't tell which oxides an acid etches. No other acid was tested. Split afterwards, 4 of 6 pairs of one valence were right, but only 3 of the other 14. The likely reason is that these energies lack the entropy of the gas that is used up, and so favour a metal that takes more ligands.", "A search with twice the effort and another seed led DFT to a form of one of the changed surfaces over 0.1 eV lower in 11 of 46 repeated cases (by up to 1.33 eV). Those repeats were made without any deeper search. On halides, slabs with 1.5 to 2.1 times the atoms changed 12 cases' energies by 0.076 eV on average (2.1% of their mean size), and by at most 0.22. VASP, on the same structures and where it found the same total moments, changed 26 cases' energies by 0.035 eV on average (1.3% of their mean size), and by at most 0.18. A finer k-mesh changed 24 cases' energies by 0.007 eV on average (0.2% of their mean size), and by at most 0.08.", "With two or more ligands on the atom, one search alone can miss a far lower form. ", "Molecules and crystals passed our check of the changes between like cases, against measured or tabulated enthalpies, which include the vibrations that these energies lack. r²SCAN+rVV10's mean errors, with their shares of the enthalpies' mean size, were 0.17 eV (5%) for 19 sublimations of halides, 0.10 eV (9%) for 13 gaseous dimers and adducts, 0.31 eV (33%) for 9 gas reactions that each exchange two to four F for Cl (half of it from InF₃ alone) and 0.33 eV (35%) for 4 reactions that form gaseous acetylacetonates. In the first two groups its values mostly lie above the enthalpies. On r²SCAN+rVV10's structures the four shares were 4, 8, 50 and 52% in HSE06-D3(BJ); 11, 10, 39 and 46% in rev-vdW-DF2; 43, 42, 41 and 53% in RPBE; 4, 5, 35 and 24% in ωB97M-V.", "Energies are electronic ones, extrapolated to no smearing, with no zero-point, thermal or entropy terms and no spin–orbit coupling. They hold for this slab and coverage, and the slab's size wasn't varied for this case.", "These are differences between minima. No barrier was calculated, nor any decomposition of the ligands, and each gas is the one written molecule, though some would condense or form larger ones."], "values": [{"quantity": "energy to take up the last ligand from its acid", "definition": "[the surface with 2 OCH₃ on its Fe atom and 2 H on its O atoms] + CH₃OH → [the surface with 3 OCH₃ on its Fe atom and 3 H on its O atoms]", "eV": {"r²SCAN+rVV10": -0.71, "HSE06-D3(BJ)": -0.81, "rev-vdW-DF2": -0.42}}, {"quantity": "energy for the atom to leave with its ligands", "definition": "[the surface with 3 OCH₃ on its Fe atom and 3 H on its O atoms] → [the surface without its Fe atom and with 3 H in its place] + Fe(OCH₃)₃", "eV": {"r²SCAN+rVV10": 3.93, "HSE06-D3(BJ)": 3.73, "rev-vdW-DF2": 3.14, "RPBE": 1.36}, "agreement": "The 3 methods with dispersion agree on the sign, and span 0.79 eV, or 20% of r²SCAN+rVV10's value. RPBE, without dispersion, has the same sign as r²SCAN+rVV10."}, {"quantity": "energy of the whole removal from this site", "definition": "[the starting surface] + 3 CH₃OH → [the surface without its Fe atom and with 3 H in its place] + Fe(OCH₃)₃", "eV": {"r²SCAN+rVV10": 0.44, "HSE06-D3(BJ)": 0.3, "rev-vdW-DF2": 0.57, "RPBE": 0.48, "ωB97M-V": 0.38}, "agreement": "The 4 methods with dispersion agree on the sign, and span 0.27 eV, or 61% of r²SCAN+rVV10's value. RPBE, without dispersion, has the same sign as r²SCAN+rVV10."}, {"quantity": "energy of the whole removal from the bulk crystal", "definition": "[one Fe atom's share of the bulk crystal] + 3 CH₃OH → Fe(OCH₃)₃ + 1.5 H₂O", "eV": {"r²SCAN+rVV10": 2.13, "HSE06-D3(BJ)": 1.96, "rev-vdW-DF2": 1.75, "RPBE": 0.99, "ωB97M-V": 2.25}, "agreement": "The 4 methods with dispersion agree on the sign, and span 0.50 eV, or 23% of r²SCAN+rVV10's value. RPBE, without dispersion, has the same sign as r²SCAN+rVV10."}], "notes": ["With 2 OCH₃, 1 of the surface's own O has changed site. That state's energy includes this, on which the methods can differ much.", "With 3 OCH₃, the Fe atom has moved 2.8 Å from its site, and is already partly removed.", "HSE06-D3(BJ)'s values are less sure, since the program warned of the starting surface, the surface with 2 OCH₃ on its Fe atom and 2 H on its O atoms, the surface with 3 OCH₃ on its Fe atom and 3 H on its O atoms and the surface without its Fe atom and with 3 H in its place (dispersion reference change).", "D3's coefficients for Fe switch near these structures, by a step of about 0.19 eV for each such atom, so HSE06-D3(BJ)'s values, and any that build on them, are less sure."], "states": {"about": "All of these are r²SCAN+rVV10's, unless a key names another method. An atom's number is its place in the cell, and a bonded neighbour is any atom within about 1.3 times the sum of the covalent radii. Atoms' moments are Hirshfeld's. A slab's gap and edges are those of the whole thin slab at its k-points, surface states and underside included, so they aren't the material's own. Where a molecule has no bound empty level, its LUMO is a state of its box. The dipole is the whole cell's, and is positive where its positive end is on top. Numbers differ from state to state. Positions are those of the reacting atom, its ligands and their bonded neighbours, or of the atoms around a vacancy, with the vacuum along +z.", "each": [{"state": "the starting surface", "formula": "Fe₆₀O₉₀", "bonded_neighbours_Å": {"Fe35": "O137 1.84, O134 1.89, O103 1.97, O101 1.98, O102 2.18"}, "bonds_that_tie_it_to_the_surface_Å": {"Fe35": [1.84, 1.89, 1.97, 1.98, 2.18]}, "bader_charges_e": {"Fe35": 1.76}, "moments_muB": {"cell": 0.0, "Fe35": -3.85, "sizes on the other Fe": "3.85 to 3.90"}, "gap_eV": {"r²SCAN+rVV10": 1.35, "HSE06-D3(BJ)": 3.24}, "band_edges_from_the_vacuum_eV": {"r²SCAN+rVV10": {"highest_filled": -5.79, "lowest_empty": -4.45}, "HSE06-D3(BJ)": {"highest_filled": -6.78, "lowest_empty": -3.55}}, "dipole_e_Å": 0.01, "positions_Å": "Fe35 8.18 10.28 15.08; O101 9.91 11.05 14.50; O102 9.13 8.40 14.50; O103 7.46 10.23 13.24; O134 6.82 9.03 15.50; O137 7.30 11.84 15.50"}, {"state": "the surface with 2 OCH₃ on its Fe atom and 2 H on its O atoms", "formula": "Fe₆₀C₂H₈O₉₂", "other_starts_relaxed_by_dft_lie_higher_by_eV": [0.93, 0.94, 0.97], "bonded_neighbours_Å": {"Fe35": "O153 1.88, O134 1.90, O101 2.01, O158 2.05, O102 2.09, O103 2.26", "H151": "O137 1.01", "H152": "O137 0.99"}, "bonds_that_tie_it_to_the_surface_Å": {"Fe35": [1.9, 2.01, 2.09, 2.26]}, "ligands'_bonds_to_metal_atoms_Å": ["OCH₃: O153–Fe35 1.88", "OCH₃: O158–Fe35 2.05, O158–Fe39 2.06"], "rise_from_its_starting_place_Å": 0.28, "bader_charges_e": {"Fe35": 1.83, "O153": -1.16, "O158": -1.2, "sum over the ligands": -1.23}, "moments_muB": {"cell": 0.0, "Fe35": -3.91, "O153": -0.21, "sizes on the other Fe": "3.84 to 3.91"}, "gap_eV": {"r²SCAN+rVV10": 1.3, "HSE06-D3(BJ)": 3.15}, "dipole_e_Å": 0.13}, {"state": "the surface with 3 OCH₃ on its Fe atom and 3 H on its O atoms", "formula": "Fe₆₀C₃H₁₂O₉₃", "other_starts_relaxed_by_dft_lie_higher_by_eV": [0.22, 0.23], "bonded_neighbours_Å": {"Fe35": "O152 1.81, O158 1.98, O163 2.01, O137 2.01, O134 2.13", "H151": "O137 0.98", "H157": "O138 0.97", "H168": "O134 0.96"}, "bonds_that_tie_it_to_the_surface_Å": {"Fe35": [2.01, 2.13]}, "ligands'_bonds_to_metal_atoms_Å": ["OCH₃: O152–Fe35 1.81", "OCH₃: O158–Fe35 1.98, O158–Fe59 1.99", "OCH₃: O163–Fe35 2.01, O163–Fe53 1.99"], "rise_from_its_starting_place_Å": 1.65, "bader_charges_e": {"Fe35": 1.81, "O152": -1.11, "O158": -1.19, "O163": -1.2, "sum over the ligands": -1.76}, "moments_muB": {"cell": 0.0, "Fe35": -4.0, "O152": -0.33, "O158": -0.24, "sizes on the other Fe": "3.80 to 3.94"}, "gap_eV": {"r²SCAN+rVV10": 1.2, "HSE06-D3(BJ)": 3.02}, "band_edges_from_the_vacuum_eV": {"r²SCAN+rVV10": {"highest_filled": -5.24, "lowest_empty": -4.05}, "HSE06-D3(BJ)": {"highest_filled": -6.28, "lowest_empty": -3.26}}, "dipole_e_Å": 0.33, "positions_Å": "Fe35 6.01 10.79 16.73; Fe53 4.72 8.80 15.22; Fe59 4.00 12.75 15.25; O134 6.69 9.07 15.68; O137 7.31 11.81 15.57; O138 2.42 11.41 15.65; H151 8.17 11.35 15.47; O152 7.03 10.56 18.20; C153 8.43 10.60 18.29; H154 8.90 9.95 17.53; H155 8.80 11.62 18.13; H156 8.76 10.26 19.28; H157 2.74 10.76 16.30; O158 4.92 12.42 16.98; C159 5.48 13.53 17.66; H160 6.34 13.95 17.12; H161 4.74 14.33 17.75; H162 5.83 13.21 18.65; O163 4.36 9.66 16.98; C164 4.20 8.88 18.16; H165 5.08 8.25 18.35; H166 4.05 9.54 19.01; H167 3.33 8.23 18.05; H168 7.00 8.43 16.33"}, {"state": "CH₃OH", "formula": "CH₄O", "bonded_neighbours_Å": {"H1": "O2 0.96"}, "bader_charges_e": {"H1": 0.56, "O2": -1.11}}, {"state": "the surface without its Fe atom and with 3 H in its place", "formula": "Fe₅₉H₃O₉₀", "other_starts_relaxed_by_dft_lie_higher_by_eV": [0.16, 0.17, 0.31], "bonded_neighbours_Å": {"H150": "O136 0.97", "H151": "O132 0.97", "H152": "O133 0.97", "O136": "H150 0.97, Fe38 2.00, Fe51 2.09", "O102": "Fe51 1.85, Fe23 1.88, Fe29 2.02", "O133": "H152 0.97, Fe52 1.89, Fe29 2.14", "O100": "Fe36 1.88, Fe34 1.93, Fe33 2.01", "O101": "Fe34 1.85, Fe35 1.92, Fe29 1.96", "Fe34": "O101 1.85, O71 1.90, O100 1.93, O129 2.06", "Fe13": "O123 1.89, O111 1.91, O95 1.95, O126 2.06, O130 2.17"}, "moments_muB": {"cell": 5.0, "sizes on the other Fe": "3.82 to 3.96"}, "gap_eV": {"r²SCAN+rVV10": 1.25, "HSE06-D3(BJ)": 3.11}, "dipole_e_Å": 0.09, "positions_Å": "Fe13 11.66 5.63 13.66; Fe34 10.47 9.38 13.70; O100 10.09 11.10 14.50; O101 9.18 8.32 14.50; O102 7.42 10.14 13.22; O132 11.76 9.44 15.72; O133 6.67 8.96 15.66; O136 7.33 11.80 15.55; H150 8.23 11.44 15.49; H151 10.99 9.27 16.28; H152 6.98 9.87 15.79"}, {"state": "Fe(OCH₃)₃", "formula": "FeC₃H₉O₃", "other_starts_relaxed_by_dft_lie_higher_by_eV": [0.0, 0.08], "bonded_neighbours_Å": {"Fe1": "O7 1.79, O12 1.79, O2 1.79"}, "bader_charges_e": {"Fe1": 1.67, "O2": -1.14, "O7": -1.14, "O12": -1.14}, "moments_muB": {"molecule": 5.0, "Fe1": 3.96, "O2": 0.29, "O7": 0.29, "O12": 0.29}, "homo_lumo_gap_eV": {"r²SCAN+rVV10": 1.94, "HSE06-D3(BJ)": 3.76}, "positions_Å": "Fe1 8.99 8.35 9.22; O2 10.45 7.32 9.05; C3 11.66 7.33 9.76; H4 11.82 6.35 10.24; H5 12.49 7.50 9.07; H6 11.68 8.10 10.53; O7 7.57 8.10 8.16; C8 7.35 7.17 7.13; H9 7.16 7.70 6.19; H10 8.20 6.50 6.99; H11 6.46 6.57 7.36; O12 8.97 9.65 10.46; C13 7.98 10.58 10.80; H14 7.70 10.46 11.86; H15 8.37 11.60 10.67; H16 7.08 10.48 10.19"}, {"state": "H₂O", "formula": "H₂O", "bonded_neighbours_Å": {"H1": "O2 0.96"}, "bader_charges_e": {"H1": 0.57, "O2": -1.14}}]}, "run_times": ["r²SCAN+rVV10 relaxation in our DFT code, with the learned potential PET-MAD choosing the steps, 19 runs (150 to 168 atoms): 288 to 2,197 s each on 16 vCPUs (AMD EPYC, AMD EPYC 9755, Intel Xeon).", "r²SCAN+rVV10 single point in our DFT code, with a search for lower electronic states, 16 runs (150 to 168 atoms): 228 to 795 s each on 16 vCPUs (AMD EPYC, AMD EPYC 9755, Intel Xeon, Intel Xeon 6975P-C).", "search for low forms with the learned potential PET-MAD and D3(BJ), 9 runs (152 to 168 atoms): 1,024 to 5,234 s each on 16 vCPUs (AMD EPYC, Intel Xeon).", "search for low forms with the learned potential PET-MAD and D3(BJ) (150 atoms): 2,858 s on 32 vCPUs (AMD EPYC).", "rev-vdW-DF2 single point in our DFT code, with a search for lower electronic states, 5 runs (150 to 168 atoms): 80 to 299 s each on 16 vCPUs (AMD EPYC, AMD EPYC 9755).", "RPBE single point in our DFT code, with a search for lower electronic states, 5 runs (150 to 168 atoms): 70 to 282 s each on 16 vCPUs (AMD EPYC, AMD EPYC 9755).", "HSE06-D3(BJ) single point in our DFT code, with a search for lower electronic states, 3 runs (150 to 152 atoms): 29 to 37 s each on one H200.", "ωB97M-V single point in our DFT code, with a search for lower electronic states, 2 runs (150 to 162 atoms): 61 to 98 s each on one H100.", "anneals by molecular dynamics, and relaxations with a learned potential, and not DFT, 4 runs (152 to 168 atoms): 50 to 94 s each on one shared H100.", "HSE06-D3(BJ) single point in our DFT code, with a search for lower electronic states, 2 runs (162 to 168 atoms): 28 to 32 s each on one H100.", "search for a molecule's low forms with the learned potential OrbMol-v2, 3 runs (3 to 16 atoms): 8 to 240 s each on 8 vCPUs (AMD EPYC, Intel Xeon).", "r²SCAN+rVV10 relaxation of a molecule in our DFT code, with the learned potential OrbMol-v2 choosing the steps, 5 runs (3 to 16 atoms): 14 to 478 s each on 16 vCPUs (AMD EPYC, Intel Xeon).", "r²SCAN+rVV10 single point of a molecule in our DFT code, with a search for lower electronic states, 2 runs (3 to 6 atoms): 32 to 38 s each on 8 vCPUs (AMD EPYC).", "rev-vdW-DF2 single point of a molecule in our DFT code, with a search for lower electronic states, 2 runs (3 to 6 atoms): 18 to 20 s each on 8 vCPUs (AMD EPYC).", "RPBE single point of a molecule in our DFT code, with a search for lower electronic states, 2 runs (3 to 6 atoms): 11 to 15 s each on 8 vCPUs (AMD EPYC).", "HSE06-D3(BJ) single point of a molecule in our DFT code, with a search for lower electronic states, 2 runs (3 to 6 atoms): 20 to 24 s each on 8 vCPUs (AMD EPYC).", "ωB97M-V single point of a molecule in our DFT code, with a search for lower electronic states, 2 runs (3 to 6 atoms): 66 to 80 s each on 8 vCPUs (AMD EPYC).", "ωB97M-V single point in our DFT code, with a search for lower electronic states, 2 runs (152 atoms): 75 to 91 s each on one H200.", "r²SCAN+rVV10 single point of a molecule in our DFT code, with a search for lower electronic states, 3 runs (16 atoms): 56 to 105 s each on 16 vCPUs (AMD EPYC, Intel Xeon 6975P-C).", "rev-vdW-DF2 single point of a molecule in our DFT code, with a search for lower electronic states (16 atoms): 118 s on 16 vCPUs (Intel Xeon).", "RPBE single point of a molecule in our DFT code, with a search for lower electronic states (16 atoms): 34 s on 16 vCPUs (Intel Xeon).", "HSE06-D3(BJ) single point of a molecule in our DFT code, with a search for lower electronic states (16 atoms): 23 s on one H100.", "ωB97M-V single point of a molecule in our DFT code, with a search for lower electronic states (16 atoms): 30 s on one H100.", "r²SCAN+rVV10 single point of the bulk crystal in our DFT code, with a search for lower electronic states (10 atoms): 24 s on 16 vCPUs (AMD EPYC).", "rev-vdW-DF2 single point of the bulk crystal in our DFT code, with a search for lower electronic states (10 atoms): 10 s on 16 vCPUs (AMD EPYC).", "RPBE single point of the bulk crystal in our DFT code, with a search for lower electronic states (10 atoms): 8 s on 16 vCPUs (AMD EPYC).", "HSE06-D3(BJ) single point of the bulk crystal in our DFT code, with a search for lower electronic states (10 atoms): 17 s on one H100.", "ωB97M-V single point of the bulk crystal in our DFT code, with a search for lower electronic states (10 atoms): 30 s on one H200."]}